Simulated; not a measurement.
{"formula": "GdTbO2S", "space_group": "P3m1", "property": "effective masses", "method": {"name": "r²SCAN without spin–orbit coupling or phonons, as the bare bands' conductivity masses, averaged over each edge's carriers at 300 K", "program": "Our DFT code and BoltzTraP2 26.3.1", "known_error": "We have no test on magnets, whose masses depend strongly on the functional."}, "notes": ["A carrier's mass is the harmonic mean over directions.", "The distance to the next band is the least at one k-point, among the states within 0.1 eV of the edge.", "Spin–orbit coupling on its heavy atoms can change the masses markedly.", "Real 4f levels, which are left out, can lie within the gap, and then take the place of a band edge.", "The moments are held in their order, which a real crystal may have lost at 300 K. Another order, even of nearly the same energy, can halve or double a heavy mass.", "The magnetic cell is 4 times as large as the crystal's primitive cell. That folds the bands, so the next band can be the same one, brought from another wavevector.", "The remaining notes are on the crystal's structure and ground state.", "Tb is calculated as trivalent, with its 4f electrons held in the core, so their moment and levels are left out. Its PAW file is pslibrary's, regenerated with an added f projector that was set by agreement with VASP.", "Tb's filled 4f level can really lie above the anions' bands, and narrow the gap greatly.", "The gap in r²SCAN is usually too narrow, unless a real 4f level lies inside it.", "r²SCAN can choose the wrong magnetic order, or give one to a crystal that really has none."], "values": {"electron_mass_mₑ": 0.89, "electron_masses_by_direction_mₑ": {"in the ab plane": 0.83, "along c": 1.0}, "electron_density_of_states_mass_mₑ": 1.3, "effective_density_of_conduction_states_at_300_K_per_cm3": 3.9e+19, "distance_to_the_next_conduction_band_of_its_spin_eV": 0.17, "hole_mass_mₑ": 1.2, "hole_masses_by_direction_mₑ": {"in the ab plane": 0.88, "along c": 4.8}, "hole_density_of_states_mass_mₑ": 2.9, "effective_density_of_valence_states_at_300_K_per_cm3": 1.2e+20, "distance_to_the_next_valence_band_of_its_spin_eV": 0.0}, "structure": {"cell": {"a": 3.833, "c": 6.643}, "sites": [["Gd", "1a", 0, 0, 0], ["Tb", "1b", "1/3", "2/3", 0.4356], ["O", "1a", 0, 0, 0.349], ["O", "1b", "1/3", "2/3", 0.0914], ["S", "1c", "2/3", "1/3", 0.7165]], "relaxed_in": "r²SCAN", "starting_structure": "a calculated one from the Open Quantum Materials Database"}, "ground_state": {"method": "r²SCAN", "program": "our DFT code", "energy_above_hull_meV_per_atom": 1, "magnetic_order_without_the_4f_moments_of_Tb": "antiferromagnetic"}, "notes_on_the_results": {"notes": ["Two bands of one spin meet at the valence top, to within 5 meV."]}, "run_times": {"this_property": ["Our DFT code, r²SCAN single point with band energies, 6 runs (20 atoms, 144 k-points, spin-polarised): from 88 s (bands at 48 k-points) to 5.2 min (bands at 320 k-points) on 16 vCPUs (Intel Xeon), summing to 18 min.", "BoltzTraP2, band interpolation and Boltzmann transport (20 atoms, 12 bands, 717 irreducible k-points): 34 s on 4 vCPUs (Intel Xeon).", "Together these used 4.7 vCPU-hours."]}}